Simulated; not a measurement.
{"formula": "Ti2Ni3Al", "space_group": "Cmmm", "property": "plasma frequency and Fermi velocity", "method": {"name": "r²SCAN", "program": "The DFT code and BoltzTraP2 26.3.1", "known_error": "In our tests on 28 metals, its plasma frequencies missed the measured ones by 13% in the median and were mostly too high, most of all in the magnets Fe and FeSn, at 1.7 and 2.6 times the measured."}, "notes": ["BoltzTraP2 interpolated the bands from 1089 irreducible k-points. The sums over the Fermi surface are at 300 K, without spin–orbit coupling. The plasma frequency is Drude's, unscreened. All electrons are taken to have one mean free path λ, which isn't calculated. Correlations that make electrons heavier are left out."], "values": {"plasma_frequency_eV": 3.63, "rms_fermi_velocity_1e5_m_per_s": 3.26, "resistivity_times_mean_free_path_1e-16_ohm_m2": 13.4, "lowest_plasma_frequency_eV": 2.46, "highest_plasma_frequency_eV": 4.92, "resistivity_times_mean_free_path_along_best_axis_1e-16_ohm_m2": 8.09, "resistivity_times_mean_free_path_along_worst_axis_1e-16_ohm_m2": 24.2}, "structure": {"cell": {"a": 4.15, "b": 12.528, "c": 2.988}, "sites": [["Ti", "4i", 0, 0.3378, 0], ["Ni", "2c", 0.5, 0, 0.5], ["Ni", "4j", 0, 0.1768, 0.5], ["Al", "2a", 0, 0, 0]], "relaxed_in": "r²SCAN", "starting_structure": "a calculated one from the Alexandria database"}, "ground_state": {"method": "r²SCAN", "program": "dft", "energy_above_hull_meV_per_atom": 96, "magnetic_order": "none"}, "notes_on_the_results": {"notes": ["The plasma frequency is 4.92 eV along c, 3.02 along a and 2.46 along b, with a root mean square of 3.63. On their own k-mesh, these sums have 0.61 states per eV and atom at the Fermi level.", "The resistivity times λ is 8.09 × 10⁻¹⁶ Ω m² along c, 16.8 along a and 24.2 along b, with a harmonic mean of 13.4."]}, "run_times": {"this_property": ["r²SCAN single point with band energies, 3 runs (6 atoms, 560 k-points): from 18 s (bands at 161 k-points) to 26 s (bands at 320 k-points) on 4 vCPUs (Intel Xeon), summing to 67 s.", "r²SCAN single point with band energies, 2 runs (6 atoms, 560 k-points): 7 s (bands at 432 k-points) and 7 s (bands at 1,089 k-points) on 16 vCPUs.", "BoltzTraP2, band interpolation and Boltzmann transport, 3 runs (6 atoms, 6 bands): from 5 s (161 irreducible k-points) to 8 s (1,089 irreducible k-points) on 4 vCPUs (AMD EPYC), summing to 18 s.", "Together these used 9.4 vCPU-minutes."]}}